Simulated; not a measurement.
{"formula": "Nb3Al2C", "space_group": "P4_132", "property": "lattice thermal conductivity", "of": {"temperature_K": 600}, "method": {"name": "the phonons' Boltzmann equation with three-phonon, four-phonon and isotope scattering but none by electrons, and wave-like tunnelling between branches, on forces from r²SCAN", "program": "The DFT code, phono3py 4.13 and FourPhonon 1.3, with our own scripts for the force constants", "known_error": "In our test on six metals, against the lattice's part in published calculations that have the electrons' scattering, three came within 15% and three were about 2 to 4 times too high, and four carbides and nitrides that we checked for their high values were 4 to 9 times too high."}, "notes": ["The crystal is taken as perfectly ordered, and any mixing of its elements on one kind of site, as in a solid solution, would usually lower the conductivity, and greatly if their masses differ widely.", "The conductivity is a mean over directions, for the perfect lattice as it is at 0 K, whether or not that survives to this temperature.", "The force constants were fitted to the forces in 46 randomly displaced supercells, without the long-range forces of Born charges, which need a gap.", "In r²SCAN the crystal has no gap, or one of under 0.1 eV. Heat that electrons carry, which is most of a good metal's, is left out, and so is their scattering of phonons. In our test, InAs, InSb and black phosphorus, whose calculated gaps are under 0.1 eV, came within 13% of their measured conductivities. Cu, TiC and θ-TaN came within 15% of the lattice's part in published calculations that have that scattering, but W was 4 times as high. Al was about 2 to 3.5 times as high as published even without it.", "The strongest bonds set the cubic forces' share, which says little of a loosely held atom.", "The carriers' medians are weighted by the heat that each mode carries, and that of the free path needn't be the product of the other two. These medians follow whichever modes still carry the heat, so more scattering can raise them.", "Branches are counted from the lowest at each wavevector.", "The phonons' mesh has 343 wavevectors, and a listed mode's share of the heat is that of all its equivalent wavevectors together. The modes nearest Γ also stand for the longer waves that the mesh misses, so their shares, and those of the lowest frequencies, depend on the mesh.", "Tunnelling between branches is in the conductivity, and is left out of the shares of the heat and of the medians. Tunnelling isn't calculated again for any figure in grains, with one isotope or without four-phonon scattering.", "The grains' walls are taken to scatter every phonon.", "The heat capacity and the diffusivity too are the vibrations' alone.", "The supercells' electrons are smeared by 0.2 eV, which weakens any anomaly that comes from the Fermi surface.", "Wavevectors q are in the reciprocal axes of the conventional cell."], "caution": "Some of these results are doubtful; see the notes after them.", "structure": {"cell": {"a": 7.095}, "sites": [["Nb", "12d", 0.125, 0.2055, 0.4555], ["Al", "8c", 0.0707, 0.0707, 0.0707], ["C", "4a", 0.375, 0.375, 0.375]], "relaxed_in": "r²SCAN", "starting_structure": "a calculated one from the Materials Project"}, "values": {"conductivity_W_per_m_K": 6.3, "isotopically_pure_conductivity_W_per_m_K": 6.4, "conductivity_in_100_nm_grains_W_per_m_K": 4.4, "lattice_thermal_diffusivity_mm2_per_s": 2.4, "isochoric_heat_capacity_MJ_per_m3_K": 2.65, "heat_carriers": {"median_free_path_nm": 28, "median_speed_km_per_s": 4.0, "median_lifetime_ps": 7.7, "percent_of_heat_capacity_that_carries_half_the_heat": 0.89}, "frequency_below_which_heat_is_carried_cm-1": {"50%": 91, "90%": 170}, "percent_of_heat_by_frequency_cm-1": {"0 to 50": 26, "50 to 75": 14, "75 to 100": 16, "100 to 125": 21, "125 to 150": 8, "150 to 175": 5, "175 to 200": 2, "200 to 225": 2, "225 to 250": 3, "over 250": 3}, "percent_of_heat_by_branch": {"1": 22, "2": 20, "3": 32, "4": 5, "5": 4, "6": 1, "7 to 72": 15}, "modes_that_carry_the_most_heat": [{"branch": 3, "at": "q = (1/7, 0, 0)", "equivalent_wavevectors": 6, "frequency_cm-1": 48, "speed_km_per_s": 7.0, "lifetime_ps": 28, "percent_of_heat": 8.4}, {"branch": 3, "at": "q = (1/7, 1/7, 0)", "equivalent_wavevectors": 12, "frequency_cm-1": 70, "speed_km_per_s": 7.0, "lifetime_ps": 11, "percent_of_heat": 5.3}, {"branch": 3, "at": "q = (2/7, 1/7, 0)", "equivalent_wavevectors": 24, "frequency_cm-1": 104, "speed_km_per_s": 5.7, "lifetime_ps": 8.3, "percent_of_heat": 4.4}, {"branch": 3, "at": "q = (2/7, 1/7, 1/7)", "equivalent_wavevectors": 24, "frequency_cm-1": 114, "speed_km_per_s": 5.5, "lifetime_ps": 9.4, "percent_of_heat": 4.4}, {"branch": 1, "at": "q = (1/7, 1/7, 0)", "equivalent_wavevectors": 12, "frequency_cm-1": 39, "speed_km_per_s": 4.0, "lifetime_ps": 24, "percent_of_heat": 4.1}, {"branch": 2, "at": "q = (1/7, 0, 0)", "equivalent_wavevectors": 6, "frequency_cm-1": 31, "speed_km_per_s": 4.4, "lifetime_ps": 32, "percent_of_heat": 3.9}, {"branch": 1, "at": "q = (1/7, 0, 0)", "equivalent_wavevectors": 6, "frequency_cm-1": 30, "speed_km_per_s": 4.5, "lifetime_ps": 30, "percent_of_heat": 3.8}, {"branch": 2, "at": "q = (1/7, 1/7, 0)", "equivalent_wavevectors": 12, "frequency_cm-1": 43, "speed_km_per_s": 4.4, "lifetime_ps": 18, "percent_of_heat": 3.5}], "heat_capacity_weighted_anharmonic_linewidth_percent_of_frequency": 0.74, "cubic_forces_at_classical_thermal_displacements_percent_of_harmonic": 16, "four_phonon_percent_of_heat_carrying_phonons_scattering": 5, "tunnelling_percent_of_conductivity": 3}, "ground_state": {"method": "r²SCAN", "program": "dft", "energy_above_hull_meV_per_atom": 0, "magnetic_order": "none"}, "notes_on_the_results": {"notes": ["Its phonons live so long that scattering by electrons, which is left out, may well dominate. So the conductivity may be several times too high, and fall too fast with temperature.", "The conductivity would be 5% higher without four-phonon scattering, and 1% higher in the relaxation-time approximation.", "Our own correction for the longest sound waves, which phono3py's mesh samples poorly, gives 13% of the conductivity.", "A separate calculation of its harmonic spectrum, by frozen waves, found no imaginary mode at its own wavevectors."]}, "run_times": {"this_property": ["Drawing of randomly displaced supercells: 2 s on 4 vCPUs (Intel Xeon).", "r²SCAN single point, 50 runs: from 25 s (72 atoms, 18 k-points) to 4.3 min (120 atoms, 36 k-points) on 16 vCPUs, summing to 87 min.", "phono3py and FourPhonon, phonon Boltzmann transport with three-phonon scattering and randomly sampled four-phonon processes, after a fit of force constants to given forces (24 atoms, 343 three-phonon q-points): 97 s on 16 vCPUs (Intel Xeon).", "Together these used 24 vCPU-hours."]}}